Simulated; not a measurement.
{"formula": "Li4GeS4", "space_group": "Pnma", "property": "the gap in a hybrid that is tuned to an exact condition in this crystal", "method": {"name": "an optimally tuned hybrid, starting from the crystal as relaxed in r²SCAN", "program": "Our DFT code; Quantum ESPRESSO 7.5 and the patched development version 8.0dev_s227 for the tuning; Wannier90 4.0.3", "run_in": "an optimally tuned hybrid with spin–orbit coupling", "in_general": "It is a PBE-based variant of Wing et al.'s hybrid (arXiv:2012.03278). Exact exchange has a share 1/ε∞ at long range. At short range it is tuned until removing an electron from a valence Wannier function costs its level's depth. Elements beyond Ni bring spin–orbit coupling. On 16 simple solids' measured cells, ours missed measured gaps by 0.13 eV on average, 0.4 at worst, allowing for omitted zero-point motion. Quantum ESPRESSO gives the energies, Wannier90 the function, pydefect the images' term and our DFT code the bands. Our own scripts find the share and the function's level and spread, and take spin–orbit coupling and off-mesh edges from a simpler hybrid.", "caveats": ["With r²SCAN's permittivity in place of a hybrid's, this version's gaps lay 0.1 eV under the published method's on average in 16 solids, and 0.3 eV under at most."]}, "notes": ["The crystal as relaxed in r²SCAN was calculated, with no atom moved, in a hybrid based on PBE whose share of exact exchange changes smoothly with the distance between electrons, from one value to another, and is half-way at 1.3 Å. That distance, set by a range parameter of 0.2 per bohr, is held fixed. Quantum ESPRESSO and Wannier90 tuned the share, and our DFT code gave the bands.", "The share at short range was tuned on a Wannier function of the topmost isolated valence bands (11 per formula unit), the one whose mean level was highest in a first trial. Its centre is at S, and its spread is 1.91 Å²."], "structure": {"cell": {"a": 14.056, "b": 7.744, "c": 6.172}, "sites": [["Li", "4a", 0, 0, 0], ["Li", "4c", 0.0874, 0.25, 0.3724], ["Li", "8d", 0.1778, 0.5012, 0.8135], ["Ge", "4c", 0.4112, 0.25, 0.851], ["S", "4c", 0.0621, 0.25, 0.7684], ["S", "4c", 0.414, 0.25, 0.2091], ["S", "8d", 0.1563, 0.5141, 0.2186]], "relaxed_in": "r²SCAN", "starting_structure": "a measured one from the Crystallography Open Database"}, "values": {"band_gap_by_the_optimally_tuned_hybrid_in_eV": 4.64, "excess_of_the_least_direct_gap_over_the_band_gap_by_the_optimally_tuned_hybrid_in_eV": 0.06, "tuned_share_of_exact_exchange_at_short_range_in_%": 35.7, "spread_of_the_Wannier_function_that_it's_tuned_on_in_Å²": 1.91}, "notes_on_the_results": {"notes": ["At long range the share is 24.7%, the inverse of the electronic permittivity, which by perturbation theory in r²SCAN is 4.05, the mean of the principal values 3.81, 4.03 and 4.31.", "In exact theory, taking an electron out of the highest filled level costs just that level's depth. A solid's bands are too spread out to show whether a hybrid obeys this, so it is asked of the function. In a cell of 72 atoms, with 0.43 eV added for the hole's periodic images, taking the electron out cost 0.13 eV more than the depth at a share of 30%, and 0.02 eV more than the depth at a share of 35%. A straight line through those gives the tuned share, 35.7%. An error of a tenth in the images' term would move that by 1.9 points.", "Band gap in the tuned hybrid, with spin–orbit coupling: 4.64 eV, indirect, from Γ to a point near k = (0, 0, 0.33). The least direct gap is 4.71 eV, at Γ. Without the coupling the band gap is 4.65 eV. The change that the coupling makes was found on a coarser k-mesh. Here k is in the reciprocal axes of the conventional cell."]}, "run_times": {"this_calculation": ["Our DFT code, r²SCAN DFPT permittivity and Born charges with their ground state (36 atoms, 18 k-points, further k-points of its own for the field's response): 47 s on 16 vCPUs (AMD EPYC).", "pydefect, image-charge correction: 2 s on 4 vCPUs (Intel Xeon).", "Our DFT code, PBE-based global hybrid single point with band energies (36 atoms, 18 k-points, bands at 7 k-points): 3.6 min on 32 vCPUs (Intel Xeon).", "Our DFT code, PBE-based global hybrid single point with band energies (36 atoms, 8 k-points, bands at 6 k-points): 4.9 min on 16 vCPUs (AMD EPYC).", "Our DFT code, range-separated hybrid single point (36 atoms, 18 k-points): 2.3 min on 32 vCPUs (Intel Xeon).", "Our DFT code, range-separated hybrid single point (36 atoms, 8 k-points): 1.8 min on 16 vCPUs (AMD EPYC).", "Our DFT code, r²SCAN+SOC single point with band energies (36 atoms, 12 k-points, with a search for the band edges over many further k-points): 19 s on 16 vCPUs (AMD EPYC).", "Our DFT code, PBE-based global hybrid+SOC single point with band energies (36 atoms, 8 k-points, bands at 1 k-point): 14 min on 32 vCPUs (AMD EPYC)."]}}